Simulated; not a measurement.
{"formula": "SrPd3In2", "space_group": "P6/mmm", "property": "plasma frequency and Fermi velocity", "method": {"name": "r²SCAN", "program": "The DFT code and BoltzTraP2 26.3.1", "known_error": "In our tests on 28 metals, its plasma frequencies missed the measured ones by 13% in the median and were mostly too high, most of all in the magnets Fe and FeSn, at 1.7 and 2.6 times the measured."}, "notes": ["BoltzTraP2 interpolated the bands from 360 irreducible k-points. The sums over the Fermi surface are at 300 K, without spin–orbit coupling. The plasma frequency is Drude's, unscreened. All electrons are taken to have one mean free path λ, which isn't calculated. Correlations that make electrons heavier are left out."], "caution": "The crystal's structure or ground state is in some doubt; see the notes after the results.", "structure": {"cell": {"a": 5.865, "c": 4.257}, "sites": [["Sr", "1a", 0, 0, 0], ["Pd", "3g", 0.5, 0, 0.5], ["In", "2c", "1/3", "2/3", 0]], "relaxed_in": "r²SCAN", "starting_structure": "a calculated one from the Open Quantum Materials Database"}, "values": {"plasma_frequency_eV": 4.81, "rms_fermi_velocity_1e5_m_per_s": 9.6, "resistivity_times_mean_free_path_1e-16_ohm_m2": 22.2, "lowest_plasma_frequency_eV": 2.44, "highest_plasma_frequency_eV": 7.59, "resistivity_times_mean_free_path_along_best_axis_1e-16_ohm_m2": 9.6, "resistivity_times_mean_free_path_along_worst_axis_1e-16_ohm_m2": 64.6}, "ground_state": {"method": "r²SCAN", "program": "dft", "energy_above_hull_meV_per_atom": 20, "magnetic_order": "none"}, "notes_on_the_results": {"notes": ["The plasma frequency is 2.44 eV in the ab plane and 7.59 along c, with a root mean square of 4.81. On their own k-mesh, these sums have 0.20 states per eV and atom at the Fermi level.", "The resistivity times λ is 64.6 × 10⁻¹⁶ Ω m² in the ab plane and 9.60 along c, with a harmonic mean of 22.2.", "The remaining notes are on the crystal's structure and ground state.", "The crystal lies 20 meV per atom above another structure of this formula, one from our own calculations in space group P6mm."]}, "run_times": {"this_property": ["r²SCAN single point with band energies, 2 runs (6 atoms, 441 k-points): 13 s (bands at 60 k-points) and 13 s (bands at 144 k-points) on 4 vCPUs (AMD EPYC).", "r²SCAN single point with band energies, 3 runs (6 atoms, 441 k-points): from 9 s (bands at 360 k-points) to 14 s (bands at 320 k-points) on 16 vCPUs (AMD EPYC), summing to 34 s.", "BoltzTraP2, band interpolation and Boltzmann transport, 3 runs (6 atoms, 4 bands): from 8 s (60 irreducible k-points) to 11 s (360 irreducible k-points) on 4 vCPUs (Intel Xeon), summing to 27 s.", "Together these used 13 vCPU-minutes."]}}